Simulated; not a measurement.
{"formula": "AlVO3", "space_group": "Pnma", "property": "band gap and magnetic moments under pressure", "method": {"name": "r²SCAN+U (U = 1 eV on V), from cells of slightly less and more volume with the shape and atoms relaxed, at 0 K", "program": "dft", "known_error": "In our tests of r²SCAN on nine mostly stiff crystals without moments, the gap's dE/d ln V was on average 1.0 eV from the measured one and its dE/dP 7 meV per GPa, though a soft crystal's error per GPa can be many times that, and those tests say nothing of a magnet's slopes."}, "notes": ["The remaining notes are on the crystal's structure and ground state.", "In our tests on oxides, the gap in r²SCAN with a U missed measured ones by 0.5 eV on average, and was about as often too wide as too narrow.", "r²SCAN+U can choose the wrong magnetic order, or give one to a crystal that really has none."], "caution": "Some of these results are doubtful; see the notes after them.", "structure": {"cell": {"a": 5.159, "b": 6.901, "c": 4.992}, "sites": [["Al", "4a", 0, 0, 0], ["V", "4c", 0.0578, 0.25, 0.4908], ["O", "4c", 0.4349, 0.25, 0.3864], ["O", "8d", 0.1733, 0.5548, 0.3329]], "relaxed_in": "r²SCAN+U (U = 1 eV on V)", "starting_structure": "a calculated one from the Open Quantum Materials Database"}, "values": {"gap_slope_with_pressure_meV_per_GPa": -2.3, "gap_slope_with_log_volume_eV": 0.55, "least_direct_gap_slope_with_log_volume_eV": 1.47, "log_moment_slope_with_log_volume": 0.17, "hydrostatic_bulk_modulus_GPa": 239}, "ground_state": {"method": "r²SCAN+U", "program": "dft", "energy_above_hull_meV_per_atom": 88, "band_gap_eV": 1.71, "magnetic_order": "ferromagnetic"}, "notes_on_the_results": {"notes": ["With 2% less and more volume (steps of 0.02 in ln V), and the shape and atoms relaxed, in the same magnetic order, the pressure changes by +4.99 and −4.59 GPa, which is a bulk modulus of 239 GPa. Each 1% of volume changes a by 0.28%, b by 0.32% and c by 0.40%.", "The r²SCAN+U gap changes by −11 meV when squeezed and by +11 meV when stretched, so dE/d ln V is 0.55 eV and dE/dP is −2.3 meV per GPa.", "The least direct gap changes by −30 meV when squeezed and by +29 meV when stretched, so its dE/d ln V is 1.47 eV and its dE/dP is −6.1 meV per GPa.", "The integral of the spin density's size, which is 0.43 μB per atom, changes by −0.33% when squeezed and by +0.35% when stretched, so d ln m/d ln V is 0.17. The net moment doesn't change.", "A slope of under 1 eV in the volume is within the method's error, so even its sign is unsure.", "The remaining notes are on the crystal's structure and ground state.", "Another structure of this formula, one from the Materials Project in space group R-3, lies 65 meV per atom below the crystal.", "The gap depends on the magnetic order: on the k-points of the final runs in r²SCAN+U, an order with opposed spins at +5.8 meV per V has a gap about 0.3 eV wider than the given order's."]}, "run_times": {"this_property": ["r²SCAN+U relaxation in a fixed cell, 6 runs (20 atoms, 216 k-points, spin-polarised): from 15 s (1 step) to 32 s (4 steps) on 16 vCPUs (AMD EPYC), summing to 2.3 min.", "r²SCAN+U single point with band energies, 3 runs (20 atoms, 216 k-points, spin-polarised): from 15 s (bands at 45 k-points) to 16 s (bands at 44 k-points) on 16 vCPUs (AMD EPYC), summing to 46 s.", "Together these used 49 vCPU-minutes."]}}